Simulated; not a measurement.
{"material": "amorphous Fe₈₂B₁₄Si₄", "nominal_atomic_percent": {"B": 14.0, "Fe": 82.0, "Si": 4.0}, "how_its_cells_were_made": "The learned potential PET-OMat-S 1.0 cooled 4 melts of about 100 atoms (starting temperature 2400 to 2700 K) at 66 to 74 K/ps, with its pressure corrected to DFT's, to 45% of their starting temperature, and then to 300 K in a few ps. VASP, in r²SCAN at one k-point, with collinear spin from a ferromagnetic start, then relaxed each glass's atoms and volume at 0 K. So fast a quench leaves more disorder than a real glass has, and the composition may really crystallise or unmix.", "cell": "Number 3 of 4. One cell's values scatter about the glass's.", "atoms_in_the_cell": {"B": 14, "Fe": 82, "Si": 4}, "structure": {"method": "A learned potential's quench, relaxed in r²SCAN by VASP.", "cubic_cell_side_angstrom": 10.331, "positions_angstrom": {"B": [[7.11, 6.99, 4.41], [0.81, 5.43, 5.56], [9.8, 4.02, 2.92], [6.65, 4.72, 2.45], [0.22, 0.97, 0.72], [9.6, 2.58, 4.01], [4.18, 0.29, 7.1], [3.68, 9.11, 7.79], [6.25, 7.81, 8.37], [2.58, 6.2, 2.88], [3.2, 7.31, 5.9], [7.55, 8.05, 1.53], [7.49, 2.61, 7.85], [4.52, 3.46, 1.95]], "Fe": [[1.72, 7.44, 1.41], [5.38, 4.95, 0.74], [3.63, 3.56, 5.51], [5.54, 3.07, 3.87], [2.94, 0.27, 8.96], [8.51, 5.92, 3.03], [9.12, 0.42, 4.04], [9.01, 1.85, 1.96], [1.11, 9.36, 10.03], [8.02, 6.72, 8.54], [6.89, 0.97, 3.21], [9.58, 3.31, 7.66], [9.36, 10.27, 9.53], [5.57, 7.48, 0.01], [4.79, 1.13, 5.17], [9.4, 4.31, 5.23], [7.6, 8.71, 3.54], [6.16, 1.07, 7.28], [7.83, 3.3, 3.39], [9.01, 6.71, 5.32], [0.95, 9.67, 2.14], [1.17, 3.68, 4.25], [2.34, 1.48, 5.59], [4.83, 5.59, 6.16], [9.32, 9.15, 5.92], [5.51, 2.82, 9.04], [9.54, 5.06, 9.52], [3.23, 8.2, 9.73], [7.53, 9.28, 7.63], [0.88, 1.53, 3.12], [4.08, 7.12, 1.84], [1.87, 8.21, 7.67], [10.33, 1.79, 5.78], [4.33, 7.19, 7.87], [10.21, 5.82, 7.38], [5.33, 9.61, 8.93], [1.12, 6.7, 9.49], [3.05, 2.72, 3.21], [2.33, 1.13, 1.02], [9.62, 7.65, 0.67], [7.45, 4.0, 9.36], [1.5, 4.18, 9.23], [3.43, 5.83, 9.91], [3.08, 9.39, 5.74], [6.41, 2.61, 1.16], [7.09, 10.22, 5.4], [4.53, 5.13, 3.29], [5.11, 9.43, 3.6], [3.54, 9.41, 1.4], [9.82, 8.24, 8.18], [1.0, 1.73, 9.01], [7.6, 6.14, 0.59], [5.33, 8.99, 6.43], [0.15, 5.42, 1.29], [8.45, 4.08, 1.24], [1.02, 7.54, 5.59], [1.45, 3.67, 6.71], [4.69, 1.31, 2.33], [0.81, 3.09, 1.11], [5.75, 3.4, 6.7], [2.71, 4.7, 1.6], [6.18, 9.72, 1.34], [2.27, 5.88, 7.22], [3.48, 3.04, 0.09], [7.77, 4.8, 6.98], [7.62, 8.68, 9.9], [8.82, 9.8, 1.6], [5.89, 5.59, 8.62], [8.79, 0.96, 7.46], [0.97, 9.91, 4.77], [6.85, 7.14, 6.45], [4.98, 7.3, 4.61], [6.71, 5.06, 4.69], [3.57, 2.14, 7.61], [7.78, 2.37, 5.62], [7.15, 0.96, 9.6], [0.58, 5.98, 3.55], [2.56, 8.08, 3.7], [6.27, 6.82, 2.54], [2.93, 0.23, 3.5], [9.18, 2.38, 9.88], [2.7, 5.68, 4.8]], "Si": [[0.79, 10.31, 7.36], [10.02, 8.22, 3.51], [4.74, 0.96, 0.06], [3.85, 4.38, 8.09]]}}, "density": {"method": "The volume that VASP's r²SCAN gave after the learned potential's quench.", "known_error": "Against 31 measured amorphous metals it was 3% high on average, and its root-mean-square error in a change was 9%.", "g_per_cm3": 7.29}}